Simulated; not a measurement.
{"formula": "SnNbI6", "space_group": "C2/m", "property": "band gap", "method": {"name": "HSE06, without phonons or spin–orbit coupling", "program": "dft", "known_error": "In our one test on a magnet of a 4d or 5d metal HSE06's gap was about 2 eV wider than the measured one, and in 44 magnetic insulators of 3d metals it missed by 0.7 eV on average."}, "notes": ["Whether the gap is direct is judged in the zone of the magnetic cell, which is twice as large as the crystal's primitive cell and folds its bands.", "Spin–orbit coupling, which is left out, may narrow this gap.", "In our tests on 207 iodides, it took 0.2 eV off the gap in the median, and up to 0.5.", "An atomic sphere holds only a third to three quarters of a 4d or 5d ion's spin.", "The remaining notes are on the crystal's structure and ground state.", "r²SCAN+rVV10 can choose the wrong magnetic order, or give one to a crystal that really has none."], "caution": "The crystal's structure or ground state is in some doubt; see the notes after the results.", "structure": {"cell": {"a": 7.063, "b": 12.449, "c": 7.627, "beta": 83.97}, "sites": [["Sn", "2a", 0, 0, 0], ["Nb", "2c", 0, 0, 0.5], ["I", "4i", 0.3239, 0, 0.2448], ["I", "8j", 0.1625, 0.1572, 0.701]], "relaxed_in": "r²SCAN+rVV10", "starting_structure": "a calculated one from the Alexandria database"}, "values": {"band_gap_eV": 0.86, "gap_type": "indirect", "least_direct_gap_eV": 0.94, "band_gap_with_spin_orbit_eV": null, "sizes_of_the_largest_moments_within_atomic_spheres_μB": {"Nb": 0.83}}, "ground_state": {"method": "r²SCAN+rVV10", "program": "dft", "energy_above_hull_meV_per_atom": 59, "band_gap_eV": 0.42, "band_gap_with_spin_orbit_eV": 0.35, "magnetic_order": "antiferromagnetic"}, "notes_on_the_results": {"notes": ["HSE06 with spin–orbit coupling isn't set up here for magnets. The change that the coupling makes in r²SCAN+rVV10 would leave a gap of 0.79 eV, but what it does to this partly filled shell there needn't hold in HSE06.", "The remaining notes are on the crystal's structure and ground state.", "The crystal's relaxation moved far from the starting structure."]}, "run_times": {"this_property": ["HSE06 single point with band energies, 2 runs (16 atoms, 12 k-points, bands at 8 k-points, spin-polarised): 69 to 88 s each on 32 vCPUs (Intel Xeon).", "PBEsol+U single point, 6 runs (16 atoms, 4 k-points, spin-polarised): 12 to 15 s each on 4 vCPUs (Intel Xeon), summing to 80 s.", "PBEsol+U search for the lowest filling of the orbitals (16 atoms, 4 k-points, spin-polarised, light settings): 2.7 min on 4 vCPUs (Intel Xeon).", "Together these used 1.7 vCPU-hours."]}}